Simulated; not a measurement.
{"step": "Al(CH3)(Cp)* → Al(CH3)* + (Cp)*", "abbreviations": {"Cp": "cyclopentadienyl, C5H5"}, "face": "RuAl(100)", "about": "Part of a network of reactions for the thermal atomic layer deposition of RuAl on itself. The slab was cut from the crystal at rev-vdW-DF2's lattice (a = 2.993 Å), and is 8.8 Å thick, with its lowest 57% of atoms held and Al outermost. In rev-vdW-DF2 it had the lowest surface energy of 8 endings of 5 low-index faces that aren't polar, each in its smallest cell, at chemical potentials midway between those of the film's equilibria with its two neighbouring solids. In rev-vdW-DF2's tests of this slab with Cl, CO and an adatom, a finer k-mesh than the energies' moved an energy of adsorption by up to 0.02 eV (0.9%), a wider cell (where the site was the same) by 0.02 eV (0.9%), and more held layers by 0.02 eV (1.2%), where the percentages are of those energies' mean size.", "method": "Plane-wave PAW DFT in our DFT code. rev-vdW-DF2 made the structures and vibrations, from starts that learned potentials proposed, and r²SCAN+rVV10, optB88-vdW and RPBE are single points on those structures. optB88-vdW is close kin to rev-vdW-DF2, so their agreement shows little, and RPBE has no dispersion, so it binds large fragments too weakly. A star marks what is adsorbed. Each fragment is alone in its cell on a clean face, where a film that grows is crowded and rough. Energies are electronic, with no zero-point energy unless they say so. The slab is Al48Ru36, with its lowest 48 atoms held, in a cell of 1.07 nm² by 27.5 Å, with a dipole correction. Its k-mesh is 2×2 shifted for structures and 3×3 for energies, which are extrapolated from a Gaussian smearing of 0.2 eV. Each energy had a search for lower electronic states. rev-vdW-DF2's also tested for a magnet, and the other methods have spin only where it found one. Wavenumbers are with the slab held still, so by the reduced mass the stretch of a bond to one of its atoms is too low, by up to about half where that atom is much the lighter. Reactants and products are each at their lowest found, and apart, from runs that aren't among those timed here. Atoms count as bonded within 1.22 times the sum of their covalent radii plus 0.1 Å, and hollows of different stacking aren't told apart.", "search": "The learned potential PET-MAD began 32 scans, and refined the lowest, which it also tried at 24 other places. Another learned potential climbed from 32 copies of the lowest tops. DFT tried 3 of the lowest paths, and a lower one may exist. Moves between sites and conformers are taken to be faster than the step. One calculator jumped between all these structures, which is the likely cause of any warning on its trajectory's energy.", "known_errors": ["Against 15 barriers of small molecules on Ru, Rh, Ir and NiAl, derived from measurements (three are those of functionals that match molecular beams, one of them RPBE), the mean absolute error was 0.41 eV (46% of the mean size) in rev-vdW-DF2, 0.50 (55%) in r²SCAN+rVV10, 0.35 (39%) in optB88-vdW and 0.16 (18%) in RPBE. On average rev-vdW-DF2 put the 7 from the gas 0.56 eV (77%) too low, the 5 splittings on the surface 0.29 eV (31%) too low and the 3 recombinations 0.28 eV (22%) too high. In rev-vdW-DF2, 29 differences between them of over 0.2 eV (0.87 on average) were 58% off, and 86% had the right sign. So rev-vdW-DF2 missed our pass mark (0.2 eV and 25%, with differences under 50% off and 85% right in sign). RPBE met it. Trends between faces are barely tested. No measured case had a halogen, a precursor or a large ligand, or was on Mo or a silicide.", "In all 26 whole reactions that were checked against tabulated enthalpies (of metal halides, carbonyls and RuO₄), all four methods put the way from the gaseous precursor to the film too far uphill, by a mean 1.6 to 1.9 eV a molecule (47% to 57% of the mean size). Their spread doesn't show this error, and how it's shared among the steps is unknown.", "A random 162 steps were searched again on PET-MAD alone, about three times as hard and from another seed. In rev-vdW-DF2 its top was over 0.1 eV lower (about 14% of a typical barrier) in 24, and that much higher in 11. Only 10 of the lower ones were converged saddles that lead to the products, and those were at most 0.5 eV lower.", "As a test of the program alone, VASP made r²SCAN+rVV10 single points on the same structures for 1099 steps of smaller fragments without spin. Its barriers differed from our DFT code's by a mean 0.004 eV (0.6% of their mean size), and by at most 0.03."], "outcome": "The top is a saddle that was converged on DFT's forces, with a negative curvature along its mode. DFT relaxations from its two sides gave the structures before and after it. Those could stop at 0.05 eV/Å, so either may be a shelf and no true minimum.", "top_above_the_reactants_eV": {"rev-vdW-DF2": 0.56, "r²SCAN+rVV10": 0.7, "optB88-vdW": 0.53, "RPBE": 0.42, "range": "0.28 eV, 51% of their mean size (0.17 eV without RPBE)"}, "reaction_energy_eV": {"rev-vdW-DF2": 0.36, "r²SCAN+rVV10": 0.59, "optB88-vdW": 0.35, "RPBE": 0.11, "range": "0.48 eV, 136% of their mean size (0.24 eV without RPBE)", "signs": "agree"}, "rates": {"about": "By transition-state theory, at kT/h over the highest in free energy of the top and the two sides, with no tunnelling, diffusion or count of equivalent paths. Where two fragments meet, a constant is per site, and is to be multiplied by both coverages. The adsorbate's atoms vibrate harmonically on a rigid slab, with imaginary modes and those under 50 cm⁻¹ raised to that, which understates the entropy of what is loosely bound.", "°C": [200, 300, 400], "forward": {"rev-vdW-DF2_zero_point_change_to_the_top_eV": -0.03, "rev-vdW-DF2_prefactor_over_the_top_at_300_°C_per_s": "6.2e+13", "log10_rate_constant_per_s": {"rev-vdW-DF2": [8.1, 9.2, 9.9], "r²SCAN+rVV10": [6.5, 7.8, 8.8], "optB88-vdW": [8.4, 9.4, 10.1], "RPBE": [9.5, 10.3, 10.9], "range": [3.0, 2.5, 2.1], "range_without_RPBE": [1.9, 1.6, 1.3]}}, "backward": {"rev-vdW-DF2_zero_point_change_to_the_top_eV": -0.04, "rev-vdW-DF2_prefactor_over_the_top_at_300_°C_per_s": "2.4e+12", "log10_rate_constant_per_s": {"rev-vdW-DF2": [10.6, 10.9, 11.2], "r²SCAN+rVV10": [11.5, 11.6, 11.8], "optB88-vdW": [10.8, 11.1, 11.3], "RPBE": [9.4, 10.0, 10.3], "range": [2.1, 1.6, 1.5], "range_without_RPBE": [0.9, 0.7, 0.6]}}}, "in_rev-vdW-DF2": {"apart": {"Al(CH3)(Cp)*": "Al to 4 Al and 1 Ru; C to 1 Al (×4)", "Al(CH3)*": "Al to 4 Al and 1 Ru; C to 1 Al", "(Cp)*": "C to 1 Al"}, "along_the_path": {"before": {"eV_against_the_top_on_the_structures_mesh": -0.2, "parting_Al1–C14_Å": 2.42, "bonded": "Al to 3 Al and 1 Ru; C to 1 Al (×3)"}, "top": {"eV_against_the_top_on_the_structures_mesh": 0.0, "parting_Al1–C14_Å": 2.76, "bonded": "Al to 4 Al and 1 Ru; C to 1 Al (×3)"}, "after": {"eV_against_the_top_on_the_structures_mesh": -0.15, "parting_Al1–C14_Å": 3.22, "bonded": "Al to 4 Al and 1 Ru; C to 1 Al"}}, "at_the_top": {"bonds_to_the_slab_Å": {"Al1–Ru(s)": [2.41], "Al1–Al(s)": [2.62, 2.79, 2.81, 2.95], "C6–Al(s)": [2.44], "C12–Al(s)": [2.44], "C14–Al(s)": [2.18]}, "own_bonds_Å": {"Al1–C2": 1.97, "C6–C8": 1.42, "C8–C10": 1.41, "C10–C12": 1.42, "C6–C14": 1.5, "C12–C14": 1.5}, "bader_charge_e": -0.37, "bader_charges_e": {"Al1": 1.63, "C2": -0.72, "C6": -0.32, "C8": -0.1, "C10": -0.11, "C12": -0.32, "C14": -0.54}, "work_function_eV": {"clean": 3.36, "with_it": 3.37}, "d_band_centre_of_the_bonded_atoms_when_clean_eV": -1.24, "largest_move_of_a_slab_atom_Å": 0.49, "wavenumbers_cm-1": "180i 62 68 74 93 108 119 140 170 208 245 247 512 539 610 615 624 649 676 732 779 800 838 850 944 951 1027 1038 1057 1164 1170 1228 1318 1375 1385 1394 1394 2925 2936 3000 3005 3061 3067 3093 3110", "structure_Å": "Al1 0.00 0.00 1.63; C2 -0.17 0.56 3.52; H3 -1.00 0.04 4.02; H4 -0.37 1.64 3.57; H5 0.75 0.37 4.09; C6 -0.46 -3.77 2.33; H7 -1.50 -3.61 2.64; C8 0.26 -4.97 2.57; H9 -0.19 -5.95 2.73; C10 1.64 -4.69 2.57; H11 2.42 -5.43 2.75; C12 1.85 -3.31 2.33; H13 2.75 -2.77 2.66; C14 0.52 -2.63 2.29; H15 0.37 -1.91 3.11; Ru(s) -0.04 0.16 -0.77; Al(s) -0.49 2.43 0.02; Al(s) -2.30 -0.29 0.06; Al(s) 0.41 -2.14 0.17; Al(s) 2.22 0.62 0.06; Al(s) -1.23 -4.36 0.09; Al(s) 2.79 -3.54 0.09"}}, "run_times": ["a search for a fragment's poses with the learned potential PET-MAD (99 atoms): 709 s on 16 vCPUs (AMD EPYC).", "a search for a step's saddles with the learned potential PET-MAD (99 atoms): 1,104 s on 16 vCPUs (AMD EPYC).", "rev-vdW-DF2 search for a saddle and its ends in our DFT code, with the learned potential PET-MAD choosing the steps, 2 runs (99 atoms): 558 to 777 s each on 16 vCPUs (AMD EPYC).", "rev-vdW-DF2 relaxation of a slab in our DFT code (84 atoms): 28 s on 16 vCPUs (AMD EPYC).", "rev-vdW-DF2 single point on a slab in our DFT code, with a search for lower electronic states, 3 runs (84 to 99 atoms): 16 to 320 s each on 16 vCPUs (AMD EPYC).", "r²SCAN+rVV10 single point on a slab in our DFT code, with a search for lower electronic states, 2 runs (84 to 99 atoms): 105 to 183 s each on 16 vCPUs (AMD EPYC).", "optB88-vdW single point on a slab in our DFT code, with a search for lower electronic states, 2 runs (84 to 99 atoms): 30 to 59 s each on 16 vCPUs (AMD EPYC).", "RPBE single point on a slab in our DFT code, with a search for lower electronic states, 2 runs (84 to 99 atoms): 25 to 44 s each on 16 vCPUs (AMD EPYC).", "searches for saddles and their ends with a learned potential, and not DFT (99 atoms): 33 s on one shared H100.", "rev-vdW-DF2 force constants of an adsorbate by finite differences in our DFT code, 3 runs (99 atoms): 547 to 627 s each on 16 vCPUs (AMD EPYC)."]}